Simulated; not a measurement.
{"formula": "CrTi3S8", "space_group": "R-3m", "property": "band gap", "method": {"name": "HSE06, without phonons or spin–orbit coupling", "program": "dft", "known_error": "In our tests HSE06 left no gap in two magnets that are measured to have one of about 1 eV or more."}, "notes": ["The calculation keeps the crystal's symmetry, so it could miss a gap that needs orbitals or charges to order, or atoms to pair.", "The remaining notes are on the crystal's structure and ground state.", "Without a U, r²SCAN+rVV10 can turn an insulating sulfide or selenide with moments into a metal, as r²SCAN did GaV₄S₈ in our tests, though most such metals had no gap in HSE06 either.", "r²SCAN+rVV10 can give a metal moments that are too large, or that the real one lacks, and can choose the wrong order."], "caution": "The crystal's structure or ground state is in some doubt; see the notes after the results.", "structure": {"cell": {"a": 6.735, "c": 17.757}, "sites": [["Cr", "3a", 0, 0, 0], ["Ti", "9e", 0.5, 0, 0], ["S", "6c", 0, 0, 0.2526], ["S", "18h", 0.165, 0.835, 0.0794]], "relaxed_in": "r²SCAN+rVV10", "starting_structure": "a calculated one from the Alexandria database"}, "values": {"band_gap_eV": 0.0}, "ground_state": {"method": "r²SCAN+rVV10", "program": "dft", "energy_above_hull_meV_per_atom": 56, "band_gap_eV": 0.0, "magnetic_order": "antiferromagnetic", "kind_of_order_is_decided_in_this_method": false}, "notes_on_the_results": {"notes": ["The remaining notes are on the crystal's structure and ground state.", "The crystal's relaxation began in space group C2/m with 12 atoms in the primitive cell, and ended within 0.03 Å of the higher symmetry of space group R-3m.", "The magnetic order is undecided, since the lowest states are too close to rank with confidence."]}, "run_times": {"this_property": ["HSE06 single point with band energies, 2 runs (24 atoms, 32 k-points, bands at 4 k-points, spin-polarised): 59 to 62 s each on 32 vCPUs (AMD EPYC).", "PBEsol+U single point, 6 runs (24 atoms, 9 k-points, spin-polarised): 10 to 18 s each on 4 vCPUs (AMD EPYC), summing to 86 s.", "PBEsol+U search for the lowest filling of the orbitals (24 atoms, 9 k-points, spin-polarised, light settings): 15 s on 4 vCPUs (AMD EPYC).", "Together these used 71 vCPU-minutes."]}}